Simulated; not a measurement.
{"formula": "Y2Cu(SO4)2(TeO3)2", "space_group": "P-1", "property": "magnetic ordering temperature, exchange couplings and magnons", "method": {"name": "r²SCAN fit to collinear orders' energies, with a classical Monte Carlo", "program": "The DFT code and UppASD 6.0.2", "known_error": "On insulators in our tests, it came within a quarter of the measured ordering temperature for 8 of 17, and was mostly too high."}, "notes": ["The couplings are from the energies of collinear orders, with the relaxed crystal held. 14 runs were made, in cells of up to 42 atoms. The k-meshes have 18 to 27 points.", "The Curie–Weiss temperature is much rougher than an ordering temperature, and can have the wrong sign where couplings compete.", "With the same couplings, quantum spins S would have mean-field and Curie–Weiss temperatures (S + 1)/S times as large as these classical ones.", "The values leave out spin–orbit coupling.", "The remaining notes are on the crystal's structure and ground state.", "r²SCAN can choose the wrong magnetic order, or give one to a crystal that really has none."], "caution": "Some of these results are doubtful; see the notes after them.", "values": {"neel_temperature_K": null}, "structure": {"cell": {"a": 5.163, "b": 7.848, "c": 8.132, "alpha": 62.34, "beta": 74.1, "gamma": 85.29}, "sites": [["Y", "2i", 0.0677, 0.2505, 0.5206], ["Cu", "1a", 0, 0, 0], ["Te", "2i", 0.4923, 0.728, 0.1528], ["S", "2i", 0.2565, 0.7461, 0.7507], ["O", "2i", 0.147, 0.5843, 0.7393], ["O", "2i", 0.1412, 0.7438, 0.9368], ["O", "2i", 0.1772, 0.9212, 0.5934], ["O", "2i", 0.2527, 0.928, 0.1562], ["O", "2i", 0.2539, 0.5602, 0.3885], ["O", "2i", 0.2707, 0.1863, 0.7568], ["O", "2i", 0.4477, 0.2607, 0.2861]], "relaxed_in": "r²SCAN", "starting_structure": "a measured one from the Crystallography Open Database"}, "ground_state": {"method": "r²SCAN", "program": "dft", "energy_above_hull_meV_per_atom": 0, "magnetic_order": "antiferromagnetic"}, "notes_on_the_results": {"notes": ["This fit gave KCuF₃ five times its measured temperature, so with spins on Cu none of the figures below is given as a value.", "They are fitted to E = −Σ J e·e over pairs of unit vectors, so a positive J favours parallel spins. There are 7 couplings, out to 9.0 Å, which take in those of longer bonds. They have as many terms as there are energies, so nothing tests the fit. The spins are Cu 1.0 μB, by the orders' net moments.", "The chief couplings in meV, each with the first atom's number of such neighbours and how their spins lie: Cu–Cu −1.48 (2 at 5.16 Å, opposed), 0.00 (2 at 7.85 Å, parallel), 0.00 (2 at 8.13 Å, parallel), 0.00 (2 at 8.28 Å, parallel), 0.00 (2 at 8.35 Å, opposed), −0.01 (2 at 8.88 Å, opposed), 0.00 (2 at 9.03 Å, opposed).", "All of one atom's couplings add up to: Cu +2.98 meV. In such a sum each counts as positive where it favours this order. In the model, parallel spins lie 3.0 meV per spin above this order, with the structure held.", "This order isn't quite stable in the model, but cooling it in UppASD finds nothing that is lower by a thousandth of its energy.", "In a classical Monte Carlo (UppASD) it orders at 1.2 K, against 12 K in mean field. Its couplings of over a twentieth of the strongest join the spins only into chains. The Monte Carlo's figure then rests on what little holds the order together, and on the shape of the sample that was simulated, so it isn't given as a value. Whether and where the real crystal orders would also depend on quantum fluctuations and on the anisotropy, which is left out. The Curie–Weiss temperature is −11 K.", "Magnons, by UppASD's linear spin-wave theory without anisotropy: their band is 6.0 meV wide, and long waves travel at 4.6 km/s in the fastest direction. The long waves' speed in the slowest direction couldn't be settled.", "The remaining notes are on the crystal's structure and ground state.", "Without a U, the gap in r²SCAN of a compound with moments on an open d shell can be several times too narrow."]}, "run_times": {"this_property": ["r²SCAN single point, 14 runs (42 atoms, spin-polarised): from 17 s (20 k-points) to 56 s (3×3×3 k-mesh) on 16 vCPUs, summing to 7.2 min.", "UppASD, classical Heisenberg Monte Carlo temperature scan with the model's ground state and spin waves (2 spins and 14 couplings per cell, supercells of some thousands of spins): 16 s on 16 vCPUs (Intel Xeon).", "Together these used 2.0 vCPU-hours."]}}